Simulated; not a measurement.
{"film": "amorphous In–Si oxide (In:Si = 5:1)", "defect": "one added H", "series": "Added H atoms in amorphous In–Si oxide (In:Si = 5:1), from site to site", "method": "Plane-wave PAW DFT in our DFT code, at the one k-point (¼, ¼, ¼) and at the film's own fixed lattice. r²SCAN found the structures, with the middle of a smooth cutoff at 330 eV in the searches and then at 540 eV. HSE06, DD-PBE0 and HISS are single points at those structures, at 510 eV. DD-PBE0 has 1/ε∞ = 0.274 of exact exchange, by the film's calculated ε∞, and HISS is a double range-separated hybrid. An even number of electrons was relaxed without spin, and then tested for a lower magnetic state in r²SCAN, but in the hybrids only at saddles with a narrow gap. \"HSE06, relaxed\" is no single point, but has each structure converged again in HSE06. At each charge DFT relaxed starting structures about the site, and for a full shell that stayed there a learned potential proposed more. The lowest form at the site was taken, which needn't be the lowest in the cell. Where hops were searched, it then settled, step by step, into any lower minimum that it reaches with its electrons kept, either over less than 0.2 eV or, if that minimum is no hop away, by a way no higher than its lowest hop. Values are for the settled form unless they say otherwise. H was searched throughout one sphere, of radius 3.5 Å about an O, so its forms lie at different places. At +1 it's a hydroxyl. At −1 it was searched as H⁻ on metal, and separately as a hydroxyl beside two electrons that metals trap within 4.2 Å of the H, and a level takes the lower of those in each method unless it says otherwise. That second search mostly began by drawing two metals together as the O between them made way, or by making room for a lone pair on any Sn, Sb or Ge. It had no learned potential, hops or settling, so how fast its form arises is unknown, and charge 0 wasn't started from it. A formation energy has the Fermi level at the conduction edge, counts O from ½O₂ and H from ½H₂ at rest, and has Kumagai and Oba's correction for a charge's images. A level (q/q′) is the Fermi level at which those charges tie. Levels are counted from the same method's conduction edge in the perfect cell, with its atoms at rest, so a negative one is in the gap and a positive one in the band. That edge is at Γ, from a 2×2×2 mesh. Electrons that spread over more than a quarter of the atoms are the band's, and give no value. Atoms' shares and charges, lengths and harmonic wavenumbers are r²SCAN's. A free energy adds the ideal gas and three modes for each atom that comes or goes, and no other change in the film's vibrations or edges. To see whether the glass itself had relaxed, each full shell's form was undone, with any missing O put back in the best of up to 25 holes. A form one hop away wasn't, and may include such a gain. It's the end of one of the lowest few hops, and others may end lower. A metal counts as bonded to O and to H within 2.65 and 2.45 Å for In and 2.15 and 1.95 Å for Si. A bond to O is broken or made if it passes that by 0.15 Å on both sides. Coordinates are in Å from the O, the vacant site, the H or the middle of two H.", "film's_making": "The film is modelled by 6 cubic and periodic cells of 155 atoms, with no surface and no hydrogen of their own. They're fully oxidised (In at +3, Si at +4), so no cation dopes them, and they have no carriers. A learned potential cooled each from a melt, at 30 K/ps from 1,900 to 700 K, at no pressure. Its cations began mixed at random, and cells so small can't show whether they would separate. r²SCAN relaxed the cells to zero pressure, though a cube keeps a shear stress, mostly of 1 to 2 GPa, and aged them: it put a vacancy (neutral, and +2) or a proton at each O, or a hydride beside each metal atom, relaxed, undid that and relaxed again, and kept forms that were over 0.04 eV lower with no O–O or metal–metal bond. A wider search can still find lower ones. A sputtered or ALD film isn't made so, and its structure may differ.", "known_errors": "A random sample of defects was repeated, across some tens of amorphous oxides of In or Sn with various other cations. At the same structures, 34 r²SCAN levels differed in VASP by 0.03 eV, and 70 formation energies by 0.05 (root mean squares; 2 and 4% of the gap). From each method's conduction edge, 136 levels lay on average 0.53 eV higher in r²SCAN than in the RPA with G₀W₀'s edge, and 0.38 higher in HSE06 (20 and 14% of G₀W₀'s gap). DD-PBE0's and HISS's differed from the RPA's by 2 and 4% of it (root mean squares), though their gaps are 19 and 23% wider. None of those was a one-electron level, or that of a hydroxyl's own search. At 16 sites in ten oxides with other cations than In, Ga and Zn, about 50% more starts were added to r²SCAN's search for a hydroxyl at −1. Fourteen kept their energy within 0.05 eV. One came out 0.09 eV higher, and one 0.74 lower, which lowers its level by about a third of r²SCAN's gap. The following tests are of the same methods in amorphous In–Ga–Zn oxides. At 34 sites r²SCAN's search was repeated with twice the effort and another seed. Of their 60 forms, 49 kept their energy within 0.05 eV. Seven came out lower, by up to 0.4 eV (about 30% of r²SCAN's gap), and four higher, by up to 0.75. Forms in five compositions were relaxed again in cells eight times as large, in r²SCAN at the lower cutoff and with no new search. Some bare vacancies then gave their electrons to the band, and fell by 0.4 to 1.5 eV (30% of r²SCAN's gap or more), so the small cell can hold forms that a film wouldn't. They were all three neutral ones whose filled level lay within 0.3 eV of the conduction edge, three of 13 from there to 0.7, and seven of nine at +1 within 0.6, but none of 13 deeper forms. With electrons kept at the defect, 39 levels moved by 0.05 eV (root mean square; 4% of that gap), and 81 formation energies by 0.06, but 20 others, in which more than five atoms move over 0.5 Å, by 0.18 (15%). Those tests were made before the hydroxyl was searched at −1. With about twice the starts its energy stayed within 0.05 eV at 17 of 24 sites, fell at six, by up to 0.3 eV (about 25% of r²SCAN's gap), and rose at one, by 0.4. A site then also starts from the whole cell's other minima, which lowered about one in eight, by a median of 0.3 eV and up to 1.2. Others may be missed by as much. In cells eight times as large, 20 forms with two electrons trapped beside one H were relaxed again too. Five of the nine whose filled level lay over r²SCAN's conduction edge or within 0.3 eV of it gave them to the band, but none of 11 deeper ones. With their electrons kept, their levels moved by 0.05 eV (root mean square; 3% of r²SCAN's gap). With the hydroxyl, 13 r²SCAN levels differed in VASP by 0.02 eV (2% of the gap), and 11 lay on average 0.57 eV over the RPA's, HSE06's 0.36 over, DD-PBE0's 0.04 under and HISS's 0.06 over (19, 12, 1 and 2% of G₀W₀'s gap). The correction for images puts its whole charge at the H, which by a model of two point charges lowers its level by about 0.02 eV.", "lab_check": "Nothing that this method gives for defects in this film has been checked against measurements. Against six measured amorphous oxides with Sn or Mg, HSE06's gaps were on average 31% too narrow, and HISS's and DD-PBE0's 12 and 15% off (root mean squares). What follows is of the same method in oxides of In, Ga and Zn alone. We found no measured thermodynamic level or formation energy of this defect in an amorphous film, so those and their trends with composition are unchecked. r²SCAN and HSE06 make H a shallow donor in crystalline ZnO, In₂O₃ and β-Ga₂O₃, as H or muonium is observed to be, while DD-PBE0 and HISS put its (+1/−1) level 0.3 eV under β-Ga₂O₃'s conduction edge. In dense amorphous InGaZnO₄ each method makes the lowest H⁺ stabler than the lowest H⁻ up to the conduction edge, in all eight cells, and in HSE06 no neutral atom was stable at any of 58 sites, as measured carriers and muons imply. A hydroxyl beside two trapped electrons, which was searched after that check, is stabler than the cell's lowest H⁺ at the edge in one of them in DD-PBE0 and HISS, and in none in r²SCAN or HSE06. With no bar set, H⁻'s filled level there (at the 50 or so sites where it stood out from the valence band) was on average 27% shallower in HSE06 than a measured state that grows with H but may be OH's, and 3 to 6% deeper in HISS and DD-PBE0. Five of hydrogen's harmonic wavenumbers in crystalline ZnO and In₂O₃ were 5.3% from measured ones in r²SCAN (root mean square, with the stretches' anharmonicity taken out), which just misses our bar of 5%. HSE06's gap of amorphous InGaZnO₄ is 21% under measured ones, and DD-PBE0's and HISS's are 8 to 9% over.", "cell": {"atoms": "In50 Si10 O95", "side_Å": 12.62, "film's_density_g/cm³": 6.14}, "site": "cell 6, site 119, an O that was chosen at random, apart from its cell's others", "cell's_gap_eV": {"r²SCAN": 1.28, "HSE06": 2.3, "DD-PBE0": 3.24, "HISS": 3.28, "HSE06, relaxed": 2.37}, "calculated_static_permittivity_in_the_correction": 13.7, "charges": [{"charge": "+1", "starting_structures": "57, of which 10 went to another place or bonding", "hydrogen_is": "a hydroxyl", "hydrogen": [{"nearest_O_Å": 0.995, "next_O_Å": 1.64, "between_those_O_Å": 2.62, "nearest_O's_metals": "In at 2.05 Å (5 O), In at 2.15 Å (6 O)", "Bader_charge_e": 0.61}], "from_the_chosen_site_Å": 4.0, "film's_change": {"furthest_move": "O by 1.03 Å", "move_over_0.5_Å": "5 O and 1 In", "bonds_broken": "7 In–O", "bonds_made": "3 In–O"}, "atoms_within_3.5_Å_xyz": "H 0.00 0.00 0.00; O -0.37 -0.06 -0.92; O 0.46 0.40 1.52; In -1.74 1.57 -0.62; In 1.26 0.01 -2.17; O -1.83 -1.78 0.89; In -0.28 -1.60 2.19; O -0.03 2.77 -0.66; In 2.27 1.37 1.07; O 2.41 1.51 -1.02; O 2.07 -1.80 -1.40; O -2.44 1.30 1.36; O 1.45 -2.49 1.12; In -0.61 1.73 2.71; Si 1.60 -3.04 -0.42", "H's_wavenumbers_cm⁻¹": [3102, 1222, 912], "formation_energy_eV": {"r²SCAN": -1.4, "HSE06": -1.42, "DD-PBE0": -1.06, "HISS": -1.28, "HSE06, relaxed": -1.38}, "of_which_the_images'_correction_in_r²SCAN_eV": 0.11}, {"charge": "0", "searched_without": "any start from the hydroxyl beside trapped electrons, which with one electron may be a form too, and the lowest", "starting_structures": "2, of which 2 gave electrons to the conduction band", "no_form": "r²SCAN found none here, and the hybrids weren't tried."}, {"charge": "−1", "searched_as": "H⁻ on metal", "starting_structures": "45, of which 11 went to another place or bonding and 12 gave electrons to the conduction band", "hydrogen_is": "H on metal", "hydrogen": [{"nearest_O_Å": 2.374, "its_metals": "In at 1.73 Å (5 O)", "Bader_charge_e": -0.38}], "from_the_chosen_site_Å": 3.54, "film's_change": {"furthest_move": "O by 0.65 Å", "move_over_0.5_Å": "3 O", "bonds_broken": "5 In–O", "bonds_made": "1 In–O"}, "atoms_within_3.5_Å_xyz": "H 0.00 0.00 0.00; In -0.34 -1.38 -0.99; O -0.18 0.96 2.17; O 2.46 -0.57 0.20; O -1.31 0.17 -2.40; O 1.63 -0.99 -2.16; O -2.39 -1.58 -0.46; Si 2.59 0.05 -1.34; In 1.97 0.34 2.20; In -1.14 2.57 1.12; O 0.07 3.02 -0.45; Si -0.73 -0.38 2.95; In -0.72 2.15 -2.14; O 2.20 1.59 -1.64; O 0.66 -1.28 2.85; In -3.21 0.21 -0.83; O -0.26 -3.22 0.81; O -2.08 -1.10 2.42; O -2.57 2.24 -0.64", "H's_wavenumbers_cm⁻¹": [1755, 662, 553], "highest_filled_Kohn–Sham_level_with_over_8%_on_H,_where_near_or_over_the_valence_edge_eV": {"r²SCAN": -1.04, "HSE06": -1.86, "DD-PBE0": -2.76, "HISS": -2.69, "HSE06, relaxed": -1.91}, "formation_energy_eV": {"r²SCAN": 1.27, "HSE06": 1.08, "DD-PBE0": 0.66, "HISS": 0.59, "HSE06, relaxed": 1.02}, "of_which_the_images'_correction_in_r²SCAN_eV": 0.11, "to_add_for_a_free_energy_eV": {"for its H, against 0.05 bar of H₂": {"100 °C": 0.3}}}, {"charge": "−1", "searched_as": "a hydroxyl beside two trapped electrons", "starting_structures": "88, of which 56 gave electrons to the conduction band, 13 went to another place or bonding and 3 trapped their charge elsewhere in the film", "hydrogen_is": "a hydroxyl", "hydrogen": [{"nearest_O_Å": 0.974, "next_O_Å": 1.89, "between_those_O_Å": 2.81, "nearest_O's_metals": "In at 2.08 Å (5 O), In at 2.12 Å (6 O)", "Bader_charge_e": 0.6}], "trapped_electrons": {"of_the_highest_filled_level": "In with 3 O has 18% (and gains 0.62 e), In with 4 O has 15% (and gains 0.56 e)", "closest_of_those_metals": "In–In at 2.78 Å, against 3.43 in the perfect film"}, "from_the_chosen_site_Å": 3.25, "film's_change": {"furthest_move": "O by 2.97 Å", "move_over_0.5_Å": "8 O, 3 In and 1 Si", "bonds_broken": "9 In–O and 1 Si–O", "bonds_made": "6 In–O and 1 Si–O"}, "atoms_within_3.5_Å_xyz": "H 0.00 0.00 0.00; O 0.22 0.76 -0.56; O -0.96 -0.92 1.34; O -1.40 -1.46 -1.52; In -0.99 2.38 0.09; In 2.03 0.70 -1.59; O 1.20 1.24 2.20; O -2.69 0.70 -0.46; In 0.48 -0.74 2.77; O 2.80 -0.79 -0.33; In -1.16 -2.72 0.26; Si -2.55 -0.34 -1.70; O 0.97 -2.93 -0.38; Si 2.32 -2.24 0.26; In -2.77 0.15 1.71; O -1.71 1.97 2.02; O 0.69 0.13 -3.35; O 2.08 -2.03 1.86", "H's_wavenumbers_cm⁻¹": [3535, 1030, 567], "trapped_electrons'_Kohn–Sham_level_eV": {"r²SCAN": -0.96, "HSE06": -1.59, "DD-PBE0": -2.45, "HISS": -2.23, "HSE06, relaxed": -1.66}, "formation_energy_eV": {"r²SCAN": 0.06, "HSE06": -0.05, "DD-PBE0": -0.42, "HISS": -0.27, "HSE06, relaxed": -0.13}, "of_which_the_images'_correction_in_r²SCAN_eV": 0.01, "relaxed_at_+1,_in_r²SCAN_at_the_lower_cutoff": {"over_the_form_given_at_+1_eV": 1.82, "film's_furthest_atom_from_its_first_place_Å": 3.03}}], "level_(+1/−1)_from_the_conduction_edge_eV": {"r²SCAN": 0.73, "HSE06": 0.69, "DD-PBE0": 0.32, "HISS": 0.51, "HSE06, relaxed": 0.63}, "that_level_with_each_form_at_−1_eV": {"searched as H⁻ on metal": {"r²SCAN": 1.33, "HSE06": 1.25, "DD-PBE0": 0.86, "HISS": 0.94, "HSE06, relaxed": 1.2}, "searched as a hydroxyl beside two trapped electrons": {"r²SCAN": 0.73, "HSE06": 0.69, "DD-PBE0": 0.32, "HISS": 0.51, "HSE06, relaxed": 0.63}}, "stable_charge_at_the_conduction_edge,_before_any_hop": {"r²SCAN": "+1", "HSE06": "+1", "DD-PBE0": "+1", "HISS": "+1", "HSE06, relaxed": "+1"}, "those_methods_agree_on_it": true, "repeats": [{"method": "Exact exchange with RPA correlation in our DFT code, on r²SCAN's orbitals, with a screening cutoff of 200 eV and at the same k-point and structures. The program warns of so coarse a mesh, but in one InGaZnO₄ cell a 2×2×2 one moved a level and two barriers by under 0.01 eV (about 1% of a barrier). The gap and the edge are G₀W₀'s, on r²SCAN, with a 2×2×2 mesh and a screening cutoff of 100 eV, and the images' correction is r²SCAN's.", "cell's_gap_eV": 2.57, "level_(+1/−1)_with_the_first_form_at_−1,_from_the_conduction_edge_eV": 0.76}], "notes": ["At charge +1, it settled outside the places or the bonding that were searched, and the values are for where it went.", "At charge +1, the film doesn't go back once the defect is undone, but in r²SCAN stays 0.06 eV over where it began.", "In the first form at −1, it settled outside the places or the bonding that were searched, and the values are for where it went.", "In the second form at −1, the film doesn't go back once the defect is undone, but in r²SCAN stays 2.18 eV over where it began."], "note_on_the_runs": "A run of rough relaxations has up to four, with the time of all and the steps of the longest.", "run_times": ["rough r²SCAN relaxations of a search, in our DFT code, 60 runs (155 to 156 atoms): 63 to 2,066 s each on 4 vCPUs (AMD EPYC, Intel Xeon).", "relaxations with a learned potential, and not DFT, 2 runs (156 atoms): 7 s each on one shared H100.", "r²SCAN relaxation and single point, in our DFT code, 7 runs (155 to 156 atoms): 148 to 433 s each on 8 vCPUs (AMD EPYC, Intel Xeon).", "single points in HSE06, DD-PBE0, HISS, with the search for lower states, in our DFT code, 4 runs (155 to 156 atoms): 46 to 50 s each on one H100.", "HSE06 relaxation and single point, in our DFT code, 4 runs (155 to 156 atoms): 21 to 29 s each on one H100.", "r²SCAN force constants by finite differences, in our DFT code, 3 runs (156 atoms): 182 to 820 s each on 8 vCPUs (AMD EPYC, Intel Xeon).", "the molecule H₂ in each method, in our DFT code (2 atoms): 158 s on 8 vCPUs (AMD EPYC).", "single point with r²SCAN, then GW, in our DFT code (155 atoms): 36 s on one H100.", "single point with r²SCAN, then the RPA, in our DFT code, 2 runs (156 atoms): 80 to 81 s each on one H100.", "single points in r²SCAN, HSE06, DD-PBE0, HISS, with the search for lower states, in our DFT code (155 atoms): 106 s on one H100.", "single points in HSE06, with the search for lower states, in our DFT code (155 atoms): 36 s on one H100."]}